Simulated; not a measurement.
{"formula": "TmAlB4", "space_group": "Pbam", "property": "plasma frequency and Fermi velocity", "method": {"name": "r²SCAN", "program": "Our DFT code and BoltzTraP2 26.3.1", "known_error": "In our tests on 28 metals, its plasma frequencies missed the measured ones by 13% in the median and were mostly too high, most of all in the magnets Fe and FeSn, at 1.7 and 2.6 times the measured."}, "notes": ["BoltzTraP2 interpolated the bands from 2622 irreducible k-points. The sums over the Fermi surface are at 300 K, without spin–orbit coupling. The plasma frequency is Drude's, unscreened. All electrons are taken to have one mean free path λ, which isn't calculated. Correlations that make electrons heavier are left out.", "The remaining notes are on the crystal's structure and ground state.", "Tm is calculated as trivalent, with its 4f electrons held in the core, so their moment and levels are left out. Its PAW file is pslibrary's, regenerated with an added f projector that was set by agreement with VASP."], "structure": {"cell": {"a": 5.906, "b": 11.448, "c": 3.515}, "sites": [["Tm", "4g", 0.1294, 0.1502, 0], ["Al", "4g", 0.1378, 0.4102, 0], ["B", "4h", 0.0262, 0.693, 0.5], ["B", "4h", 0.1142, 0.5473, 0.5], ["B", "4h", 0.133, 0.9693, 0.5], ["B", "4h", 0.2095, 0.8126, 0.5]], "relaxed_in": "r²SCAN", "starting_structure": "a calculated one from the Materials Project"}, "values": {"plasma_frequency_eV": 4.08, "rms_fermi_velocity_1e5_m_per_s": 7.46, "resistivity_times_mean_free_path_1e-16_ohm_m2": 23.7, "lowest_plasma_frequency_eV": 3.22, "highest_plasma_frequency_eV": 5.38, "resistivity_times_mean_free_path_along_best_axis_1e-16_ohm_m2": 14.7, "resistivity_times_mean_free_path_along_worst_axis_1e-16_ohm_m2": 35.2}, "ground_state": {"method": "r²SCAN", "program": "our DFT code", "energy_above_hull_meV_per_atom": 0, "magnetic_order_without_4f_moments": "none"}, "notes_on_the_results": {"notes": ["The plasma frequency is 5.38 eV along c, 3.27 along a and 3.22 along b, with a root mean square of 4.08. On their own k-mesh, these sums have 0.11 states per eV and atom at the Fermi level.", "The resistivity times λ is 14.7 × 10⁻¹⁶ Ω m² along c, 33.4 along b and 35.2 along a, with a harmonic mean of 23.7."]}, "run_times": {"this_property": ["Our DFT code, r²SCAN single point with band energies, 10 runs (24 atoms, 210 k-points): from 13 s (bands at 66 k-points) to 45 s (bands at 1,311 k-points) on 16 vCPUs (AMD EPYC), summing to 4.4 min.", "BoltzTraP2, band interpolation and Boltzmann transport, 5 runs (24 atoms): from 7 s (6 bands, 66 irreducible k-points) to 50 s (7 bands, 2,622 irreducible k-points) on 4 vCPUs (AMD EPYC), summing to 90 s.", "Together these used 76 vCPU-minutes."]}}